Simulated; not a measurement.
{"formula": "Pt", "space_group": "Fm-3m", "property": "sound speeds, the Debye temperature, and rough estimates of the thermal conductivity", "method": {"name": "Christoffel's equation for sound, starting from the crystal as relaxed in PBEsol", "program": "dft", "run_in": "PBEsol", "by_quantity": ["Debye temperature, longitudinal speed of sound, transverse speed of sound: PBEsol, from the elastic constants"], "in_general": "The elastic constants, from strained cells in the ground state's own method, give the speeds and the Debye temperature. Cahill's model gives the conductivity of a glass, and Slack's formula a rough one for the crystal, with no scattering calculated and the anharmonicity guessed from Poisson's ratio. In our test on 51 measured crystals, with r²SCAN's elastic constants, Slack's was typically off by a factor of 2.6, either way. The ground state's own program gives the stresses. Our own scripts fit the elastic constants to them, and apply the published formulas."}, "structure": {"cell": {"a": 3.918}, "sites": [["Pt", "4a", 0, 0, 0]], "relaxed_in": "PBEsol", "starting_structure": "a measured one from the Crystallography Open Database"}, "values": {"longitudinal_sound_speed_of_a_polycrystal_in_km/s": 4.16, "shear_sound_speed_of_a_polycrystal_in_km/s": 1.71, "Debye_mean_of_the_sound_speeds_in_km/s": 1.93, "highest_sound_speed_in_any_direction_in_km/s": 4.23, "lowest_sound_speed_in_any_direction_in_km/s": 1.54, "acoustic_impedance_of_a_polycrystal_in_MRayl": 89.5, "Debye_temperature_from_the_elastic_constants_in_K": 233, "least_lattice_thermal_conductivity_at_300_K_by_Cahill's_model_in_W/(m_K)": 0.65, "lattice_thermal_conductivity_at_300_K_by_Slack's_formula_in_W/(m_K)": null}, "notes_on_the_results": {"notes": ["Sound, from the elastic constants by the DFT code's PBEsol: in a polycrystal 4.16 km/s lengthwise and 1.71 in shear, from a bulk modulus of 288 GPa, a shear modulus of 63.0 GPa and a density of 21.54 g/cm³. Its acoustic impedance is 89.5 MRayl.", "The three waves' speeds in km/s are 4.07, 1.84 and 1.84 along a. Over all directions they range from 1.54 to 4.23.", "Debye temperature: 233 K, from a mean speed of 1.93 km/s, which is over the single crystal's directions and weights the slowest waves most.", "Cahill's model gives 0.65 W/(m K) at 300 K for the conductivity that its lattice would have as a glass, which is roughly the least that it could have.", "In PBEsol it is a metal, whose electrons carry and scatter heat, so Slack's estimate is left out."]}, "run_times": {"this_calculation": ["PBEsol relaxation in a fixed cell for the elastic constants, 2 runs (1 atom, 29×29×29 k-mesh, 1 step): 7 to 10 s each on 4 vCPUs."]}}